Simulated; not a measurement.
{"property": "XPS core-level shifts at a defect", "host": "silicon", "formula": "Si", "space_group": "Fd-3m", "defect": "Ge on a site of Si next to Sb on a site of Si", "symbol": "Ge_Si–Sb_Si(+1)", "charge": 1, "series": ["Core-level shifts of Ge in silicon", "Core-level shifts of Sb in silicon", "Core-level shifts of the host's atoms around a guest on a site of Si next to Sb on a site of Si in silicon"], "method": "Every value is calculated by DFT, and not measured, in the plane-wave PAW program VASP 6.6.1. The cell has 216 sites, on a lattice from r²SCAN in our DFT code, with one mean-value k-point, a cutoff of 410 eV, a finer grid for the density than usual and the PAW files Ge_d_GW, Sb_d_GW and Si_GW. The start is the lowest state of this charge in an earlier search of many sites, shapes and spins, in r²SCAN and HSE06. Its relaxation is in the meta-GGA r²SCAN, as a closed shell. That state's bonds, charges and core levels are used to choose at most three atoms, within 5.5 Å of the defect. On that structure, r²SCAN, the screened hybrid HSE06 and the GGA PBEsol give each one's binding energy as the difference of two total energies (ΔSCF), without and with a whole core hole. Its electron leaves the cell, the valence electrons relax, and the atoms and the other core electrons are held. The hole has no spin, and there is no spin–orbit coupling. Such an energy holds a constant of the PAW file, so only its shift is given, from a reference in the same supercell. Our own code aligns each cell with the perfect one by its far atoms' core levels, and takes out the potential of a charged defect's images, as Kumagai and Oba's point charges (Phys. Rev. B 89, 195205) in the crystal's calculated static permittivity. The warm-ups start from neutral atoms' density, which in a charged cell draws a harmless warning from VASP's mixer (BRMIX).", "definitions": "A positive shift is to a higher binding energy. It's that between two peaks of one sample, with one Fermi level, in the limit of few defects. A defect that moves the Fermi level also moves all the peaks together, which isn't counted. A charged defect's own potential is counted, with no screening by free carriers or by a nearby defect of the other sign. The initial-state part is from the Kohn–Sham core level in the ground state, and the screening part is the rest, which is negative where the electrons screen the hole better than at the reference. The final state is the one that an SCF with a closed shell reached, and there are no satellites, widths or intensities. Few atoms lie beside a dilute defect, so a shift doesn't show that its peak could be seen. A small v is a vacancy.", "lab_check": "This method missed its lab check, whose mark was a mean miss of 25%. On 36 shifts of a host's atom with one or two known bonds changed, r²SCAN's mean miss was 0.63 eV, or 56% of the measured shifts' mean size (59% in HSE06 and 52% in PBEsol). Of the 34 that were measured at 0.3 eV or more, it gave 33 the right sign and 1 almost no shift, but it gave the smaller shift of Si–H in silicon the wrong sign. All are lines of O, C, Si, Ge or As, so no metal's line was checked, and none was measured at a lone defect in a bulk crystal. They are of the same bond at a surface, at an interface or in a film, where its strain, screening and charge differ. Our shift was too large in 13 of the 14 where our defect was charged (mostly O–H), and too small in 15 of the 22 where it was neutral. On 6 shifts between two forms of a guest, mostly in heavily doped or implanted samples, r²SCAN's mean miss was 2.55 eV (89%), with every sign right. Most of that miss is from two shifts in SiO₂ between forms of opposite charge, which it made about 2.5 times too large.", "known_error": "In our tests in r²SCAN, a cell about twice as large moved 35 shifts at 16 charged defects by a mean 0.02 eV (1.5% of their mean size) and at most 0.08, and 12 shifts at 6 neutral ones by a mean 0.04 eV (6%) and at most 0.15, at a deep defect in silicon. A cutoff of 600 eV with harder PAW files for the light elements moved 20 shifts by a mean 0.01 eV (0.7%). Like atoms' core levels in the perfect cells differ by up to 0.04 eV, and mostly by under 0.01, so a shift of under 0.1 eV means little. Searching 61 defects again, with three times the random moves, found a lower state at 7 of their 183 stable charges (4%).", "notes": ["With one k-point, atoms that should be alike beside a deep defect in silicon can differ in their places and shifts, and the most shifted of them is the one given. ", "In our tests on a few gas molecules, the frozen core of this PAW file for Si made Si 2p shifts about 10% larger than all-electron ΔSCF's in PySCF with bonds to F or Cl, and about 20% with bonds to O."], "lines": [{"line": "Ge 2p", "atom": "Ge1", "which": "the defect's own Ge", "neighbours_in_r²SCAN": "3 Si at 2.38 Å and 1 Sb at 2.60 Å", "against": "the line of Ge_Si(0) in the same crystal", "shift_eV": {"r²SCAN": 0.58, "HSE06": 0.6, "PBEsol": 0.54}, "agreement_between_methods": "The three methods agree on the sign. They span 0.06 eV, or 10% of their mean size.", "parts_in_r²SCAN_eV": {"initial_state": 0.6, "screening": -0.02}, "alignment_and_images_included_in_r²SCAN_eV": 0.23, "reference_sites_in_r²SCAN": [{"neighbours": "4 Si at 2.39 to 2.40 Å"}]}, {"line": "Sb 3d", "atom": "Sb2", "which": "the defect's own Sb", "neighbours_in_r²SCAN": "3 Si at 2.55 Å and 1 Ge at 2.60 Å", "against": "the line of Sb_Si(+1) in the same crystal", "shift_eV": {"r²SCAN": -0.04, "HSE06": -0.04, "PBEsol": -0.04}, "agreement_between_methods": "The three methods agree that it's within 0.1 eV of zero. They span 0.00 eV.", "parts_in_r²SCAN_eV": {"initial_state": -0.02, "screening": -0.02}, "alignment_and_images_included_in_r²SCAN_eV": -0.01, "reference_sites_in_r²SCAN": [{"neighbours": "4 Si at 2.56 Å"}]}, {"line": "Si 2p", "atom": "Si6", "which": "the Si whose bonds the defect changes most, or one of several such, which is on or near a site of its own, 2.6 Å from the nearest part of the defect", "neighbours_in_r²SCAN": "3 Si at 2.34 to 2.35 Å and 1 Sb at 2.55 Å", "against": "the line of Si in the perfect crystal", "shift_eV": {"r²SCAN": 0.58, "HSE06": 0.6, "PBEsol": 0.54}, "agreement_between_methods": "The three methods agree on the sign. They span 0.06 eV, or 10% of their mean size.", "parts_in_r²SCAN_eV": {"initial_state": 0.62, "screening": -0.04}, "alignment_and_images_included_in_r²SCAN_eV": 0.22, "reference_sites_in_r²SCAN": [{"neighbours": "4 Si at 2.36 Å"}]}], "structure_in_r²SCAN": {"shape": "One Ge lies on a 4-fold site of Si, with 3 Si at 2.38 Å and 1 Sb at 2.60 Å. One Sb lies on a 4-fold site of Si, with 3 Si at 2.55 Å and 1 Ge at 2.60 Å. Those two atoms are 2.60 Å apart.", "largest_force_eV_per_Å": 0.02, "triplet_above_the_closed_shell_at_this_structure_and_k_point_eV": 1.06, "nearest_and_most_shifted_atoms": {"columns": "atom, x, y and z (Å from the defect's middle), and initial-state shift (eV; Ge 2p, Sb 3d and Si 2p) from its own site in the perfect crystal, or for one of the defect's own atoms from its reference", "rows": ["Ge1 -0.752 0.749 0.753 +0.60", "Sb2 0.752 -0.749 -0.752 -0.02", "Si3 -2.044 2.044 -0.774 +0.37", "Si4 0.775 2.044 2.045 +0.37", "Si5 -2.046 -0.779 2.047 +0.38", "Si6 -0.740 -2.217 -2.214 +0.62", "Si7 2.214 -2.216 0.740 +0.62", "Si8 2.219 0.742 -2.218 +0.62", "Si9 -3.375 0.629 3.375 +0.21", "Si10 -0.629 3.375 3.375 +0.21", "Si11 -3.375 3.375 0.630 +0.21", "Si12 -3.370 -2.105 0.625 +0.28", "Si13 -0.625 -2.105 3.370 +0.28", "Si14 -3.368 0.624 -2.104 +0.28", "Si15 2.104 0.624 3.369 +0.28", "Si16 -0.623 3.368 -2.103 +0.28", "Si17 0.723 2.021 -3.494 +0.32", "Si18 3.495 2.021 -0.722 +0.32"]}, "references": {"Ge_Si(0)": "One Ge lies on a 4-fold site of Si, with 4 Si at 2.39 to 2.40 Å.", "Sb_Si(+1)": "One Sb lies on a 4-fold site of Si, with 4 Si at 2.56 Å."}, "primitive_cell_Å": ["0.0000 2.7221 -2.7221", "-2.7221 -2.7221 0.0000", "0.0000 2.7221 2.7221"], "supercell_matrix": [[-3, -6, -3], [-3, 0, 3], [-3, 0, -3]], "nearest_image_Å": 16.3}, "run_times": ["r²SCAN relaxation in VASP, with core levels and a triplet's single point, 3 runs (216 atoms): 668 to 1,030 s each on 16 vCPUs (AMD EPYC).", "r²SCAN relaxation of the perfect cell in VASP, with core levels (216 atoms): 643 s on 16 vCPUs (AMD EPYC).", "r²SCAN single point in VASP, and its Bader charges in critic2 (216 atoms): 1,472 s on 16 vCPUs (AMD EPYC).", "r²SCAN single points without a core hole and with each, in VASP, from a semilocal warm-up, 4 runs (216 atoms): 648 to 1,792 s each on 16 vCPUs (AMD EPYC, Intel Xeon).", "HSE06 single point without a core hole, in VASP, from a semilocal warm-up, 4 runs (216 atoms): 1,165 to 1,718 s each on 16 vCPUs (AMD EPYC, Intel Xeon).", "HSE06 single point with a core hole, in VASP, from a semilocal warm-up, 6 runs (216 atoms): 1,073 to 3,039 s each on 16 vCPUs (AMD EPYC, Intel Xeon).", "PBEsol single points without a core hole and with each, in VASP, from a semilocal warm-up, 4 runs (216 atoms): 354 to 1,077 s each on 16 vCPUs (AMD EPYC).", "PBEsol single point without a core hole, in VASP, from a semilocal warm-up (216 atoms): 143 s on 16 vCPUs (Intel Xeon)."]}